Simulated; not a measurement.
{"material": "amorphous SiO₂/largely crystalline HfO₂ with an oxide layer of 75% Ga and 25% Mo", "family": "dipole layers between amorphous silica and largely crystalline hafnia", "design": {"dopant": "Mo", "codopant": "Ga", "share": 75}, "added_cations_1e14_per_cm2": {"Ga": 5.44, "Mo": 1.81}, "method": "Learned potentials made this structure. NEP89 quenched the two films, and PET-MAD relaxed them, and then, with every mass set to 25 u, melted the middle of the stack at 5000 K, held it at 3200 K for 4.5 ps, cooled it to 1400 K in 9 ps and then to 100 K, and relaxed it. r²SCAN at 500 eV (PAW, Γ point, dipole correction) then relaxed it for up to 12 steps, towards 0.12 eV/Å. Atoms tagged 0 stayed where the potentials put them, and those tagged 2 moved as one body. The undoped stacks' and crystalline oxides' values were calculated beforehand in the DFT code, with the same PAW files. A threshold shift is the vacuum step of a blank, which is the same stack with a layer of HfO₂, less this stack's.", "check_against_measurements": "This method missed its check: for six elements, differences between mean shifts were 0.32 V off, where 0.25 was allowed and predicting no change gives 0.44. That supports a large change's direction, and not its size. The other quantities are unchecked. No measured shift was compared for Ga. No measured shift was compared for Mo.", "limits": "There is no silicon channel, gate metal or fixed charge, and the layer was put at the interface by hand. The potentials have no explicit long-range electrostatics. PET-MAD's energies favour large dipoles more than r²SCAN's do, so it probably exaggerates differences between layers. The slab's free faces can set its gap. The melt's height is fixed by an assumed volume for each oxide, which the added thickness mostly repeats.", "note": "This is one small glass. Its step scatters from glass to glass by 0.6 to 1.2 V, depending on the layer, so only the mean of many is a prediction. A state's shares are as the DFT code divides it among the atoms, and another division would give other shares.", "zero_of_the_shifts": "The blank only adds HfO₂ to HfO₂, which should shift nothing, yet its vacuum step lies 0.26 ± 0.05 V from that of the stack with no layer, for an unknown cause. So the zero of these shifts is unsure by about that much, and those from the blank were mostly more negative than the measured ones.", "threshold_shift_of_all_cells_V": {"mean": 0.204, "standard_error": 0.068, "cells": 126, "mean_from_the_stack_with_no_layer": 0.467}, "r2SCAN": {"vacuum_step_hafnia_less_silica_eV": -1.919, "slab_gap_eV": 3.02, "highest_filled_state_shares": {"O": 0.95, "Si": 0.0, "Hf": 0.03, "Mo": 0.0, "Ga": 0.01}, "lowest_empty_state_shares": {"O": 0.38, "Si": 0.0, "Hf": 0.03, "Mo": 0.55, "Ga": 0.03}, "threshold_shift_V": -0.004, "largest_force_left_eV_per_angstrom": 0.112, "dopants": {"Ga": {"effective_coordination_number": 4.09, "oxygen_bond_angstrom": 1.859, "share_of_its_oxygens_on_Si": 0.24, "share_of_its_oxygens_on_Hf": 0.67}, "Mo": {"effective_coordination_number": 3.91, "oxygen_bond_angstrom": 1.806, "share_of_its_oxygens_on_Si": 0.0, "share_of_its_oxygens_on_Hf": 0.56}}, "Si_O_Si_bridges": 44, "oxygens_on_one_Si": 8, "O_O_bonds": 0}, "structure_from_the_learned_potentials": {"cell_angstrom": [10.5, 10.5, 29.0], "elements": "O O O O O Si O Si O O O O Si O Si O Si O Si O O O O Si O Si Si Si O Si O O O Si O Si Si O Si Si O O Si O O Si O Si O O O O O O O Si Si O O O O Si O O O O O O Si O O Si O O O O Hf O Hf Hf Hf Hf O O O O O O O Hf O O O O O O Hf O Hf Hf O O O O O O Hf O O O O Hf O Hf O O O Hf O Hf O O O O Hf O O O O O Hf Hf Hf O O Hf Hf O O Hf O Hf Hf Hf Mo O O Mo O O Ga O O Ga Ga O O Ga O O O Ga O Ga O O O", "tags": "11101000101010011001111111101001000111111101001000110011101000000100001011211122222121222121112122121111212211212121222222112212221211111211211211111111111111111111111", "positions_angstrom": [[4.095, 1.736, 10.282], [2.466, 7.9, 10.06], [6.518, 5.159, 11.032], [7.817, 4.798, 7.972], [0.203, 4.376, 12.063], [1.522, 1.25, 6.221], [5.402, 3.393, 7.715], [4.64, 0.647, 6.352], [6.19, 10.259, 12.865], [2.52, 8.545, 5.401], [4.208, 4.654, 9.79], [1.077, 5.396, 6.702], [4.421, 0.413, 9.426], [9.558, 6.74, 7.933], [8.636, 4.002, 6.816], [9.501, 0.957, 9.249], [3.782, 6.56, 13.449], [3.071, 0.876, 6.107], [10.462, 2.067, 8.574], [4.454, 8.074, 13.802], [0.372, 7.057, 11.332], [7.692, 6.908, 9.65], [8.715, 4.79, 15.103], [9.984, 5.707, 11.45], [9.877, 1.794, 11.742], [1.793, 7.808, 11.562], [6.536, 9.665, 11.395], [1.106, 8.886, 6.118], [7.287, 7.226, 15.266], [4.436, 5.568, 5.72], [0.708, 10.421, 5.658], [0.627, 2.934, 9.771], [4.964, 9.688, 5.718], [10.241, 6.297, 6.514], [1.336, 2.779, 5.615], [7.074, 0.286, 14.152], [4.962, 4.734, 11.249], [10.123, 9.792, 11.428], [3.604, 2.102, 11.803], [9.309, 0.512, 10.797], [4.642, 5.958, 12.245], [9.566, 5.126, 9.985], [2.011, 4.146, 6.248], [1.969, 9.259, 12.407], [1.316, 8.785, 7.745], [4.153, 4.334, 8.2], [2.022, 2.498, 11.897], [5.995, 3.208, 6.191], [0.04, 7.7, 5.736], [4.352, 5.691, 7.341], [8.589, 6.224, 12.129], [0.162, 10.036, 17.168], [7.597, 3.036, 6.085], [9.241, 5.176, 5.846], [2.975, 10.24, 9.212], [0.548, 2.924, 11.387], [7.302, 6.605, 11.195], [9.753, 3.099, 7.557], [6.698, 8.049, 11.654], [5.626, 4.54, 5.326], [3.855, 8.33, 7.64], [4.02, 8.399, 6.01], [4.667, 7.1, 5.274], [5.421, 1.825, 5.586], [1.115, 1.322, 7.766], [5.34, 9.903, 10.323], [2.792, 3.655, 7.601], [5.012, 0.698, 7.936], [2.661, 8.774, 8.662], [3.067, 4.83, 5.206], [4.556, 3.406, 12.087], [8.626, 5.834, 8.902], [5.579, 5.614, 20.093], [2.271, 0.127, 19.897], [2.188, 2.029, 23.793], [4.07, 5.096, 17.858], [5.08, 6.835, 18.459], [0.248, 8.505, 14.502], [7.438, 8.426, 23.366], [2.186, 5.84, 22.271], [0.437, 8.427, 23.368], [0.438, 3.176, 23.368], [7.438, 6.953, 21.978], [5.786, 8.312, 19.77], [0.437, 9.678, 21.784], [8.575, 10.256, 13.929], [0.438, 1.705, 21.978], [5.688, 7.281, 23.792], [0.438, 4.428, 21.785], [7.248, 2.991, 16.085], [9.185, 9.72, 23.739], [6.232, 10.068, 15.386], [9.564, 6.964, 16.738], [8.617, 9.203, 18.834], [9.186, 2.029, 23.792], [8.759, 3.185, 19.748], [3.938, 8.426, 23.369], [7.436, 1.704, 21.978], [4.064, 3.966, 19.662], [5.687, 5.84, 22.27], [6.334, 4.922, 16.069], [7.074, 1.864, 14.464], [0.507, 8.15, 19.408], [0.479, 5.026, 18.515], [2.187, 7.28, 23.794], [8.846, 6.117, 20.189], [5.686, 0.591, 22.268], [9.187, 7.279, 23.793], [4.076, 2.26, 18.402], [2.511, 5.644, 20.164], [3.935, 4.426, 21.787], [10.442, 10.043, 19.162], [7.437, 9.677, 21.782], [10.458, 10.039, 13.41], [3.935, 9.676, 21.785], [5.716, 0.48, 20.148], [2.185, 9.721, 23.742], [2.186, 0.591, 22.269], [0.438, 6.954, 21.979], [9.187, 0.591, 22.267], [5.687, 2.03, 23.793], [5.686, 4.472, 23.744], [9.185, 2.095, 16.316], [1.838, 7.702, 16.866], [7.437, 3.176, 23.368], [3.937, 1.704, 21.979], [6.729, 1.69, 17.526], [3.937, 6.952, 21.982], [7.435, 4.427, 21.785], [2.184, 4.471, 23.745], [4.176, 9.629, 19.726], [9.187, 5.84, 22.269], [7.75, 7.909, 19.869], [6.096, 3.228, 19.738], [0.684, 0.992, 14.636], [0.277, 3.578, 19.721], [4.347, 1.199, 16.588], [9.187, 4.469, 23.742], [2.244, 3.029, 20.005], [7.288, 1.591, 19.463], [5.688, 9.722, 23.741], [7.502, 4.756, 19.479], [1.566, 6.707, 18.748], [3.937, 3.175, 23.369], [0.452, 1.823, 16.248], [7.751, 0.092, 10.87], [9.077, 0.701, 20.186], [8.153, 5.938, 16.245], [4.821, 7.659, 16.593], [3.827, 0.931, 12.868], [3.445, 9.779, 13.483], [3.402, 7.864, 18.97], [2.352, 1.298, 16.857], [2.343, 1.612, 18.747], [4.515, 4.689, 16.011], [7.138, 6.682, 18.275], [0.444, 1.846, 18.481], [0.185, 8.414, 16.279], [3.451, 10.044, 15.31], [8.141, 4.453, 17.56], [0.995, 3.388, 15.975], [3.301, 8.777, 16.669], [4.232, 10.035, 17.78], [5.812, 8.297, 15.169], [2.394, 6.816, 12.697], [4.89, 2.904, 15.76], [3.674, 5.671, 14.766]]}, "structure_after_r2SCAN": {"cell_angstrom": [10.5, 10.5, 29.0], "elements": "O O O O O Si O Si O O O O Si O Si O Si O Si O O O O Si O Si Si Si O Si O O O Si O Si Si O Si Si O O Si O O Si O Si O O O O O O O Si Si O O O O Si O O O O O O Si O O Si O O O O Hf O Hf Hf Hf Hf O O O O O O O Hf O O O O O O Hf O Hf Hf O O O O O O Hf O O O O Hf O Hf O O O Hf O Hf O O O O Hf O O O O O Hf Hf Hf O O Hf Hf O O Hf O Hf Hf Hf Mo O O Mo O O Ga O O Ga Ga O O Ga O O O Ga O Ga O O O", "tags": "11101000101010011001111111101001000111111101001000110011101000000100001011211122222121222121112122121111212211212121222222112212221211111211211211111111111111111111111", "positions_angstrom": [[4.098, 1.722, 10.282], [2.448, 7.877, 10.027], [6.48, 5.162, 11.07], [7.817, 4.798, 7.972], [0.126, 4.33, 12.075], [1.522, 1.25, 6.221], [5.402, 3.393, 7.715], [4.64, 0.647, 6.352], [6.034, 10.23, 12.76], [2.52, 8.545, 5.401], [4.185, 4.63, 9.786], [1.077, 5.396, 6.702], [4.393, 0.407, 9.404], [9.558, 6.74, 7.933], [8.636, 4.002, 6.816], [9.449, 0.97, 9.192], [3.638, 6.555, 13.347], [3.071, 0.876, 6.107], [10.462, 2.067, 8.574], [4.306, 8.067, 13.676], [0.29, 7.016, 11.208], [7.678, 6.891, 9.65], [8.47, 4.745, 14.917], [9.931, 5.661, 11.438], [9.872, 1.712, 11.704], [1.682, 7.794, 11.474], [6.474, 9.644, 11.32], [1.106, 8.886, 6.118], [7.075, 7.175, 15.11], [4.436, 5.568, 5.72], [0.708, 10.421, 5.658], [0.608, 2.92, 9.779], [4.964, 9.688, 5.718], [10.241, 6.297, 6.514], [1.336, 2.779, 5.615], [6.899, 0.272, 14.042], [4.928, 4.724, 11.238], [9.973, 9.706, 11.295], [3.578, 2.111, 11.785], [9.228, 0.493, 10.715], [4.517, 5.975, 12.155], [9.508, 5.066, 9.986], [2.011, 4.146, 6.248], [1.823, 9.252, 12.298], [1.316, 8.785, 7.745], [4.153, 4.334, 8.2], [2.008, 2.537, 11.88], [5.995, 3.208, 6.191], [0.04, 7.7, 5.736], [4.352, 5.691, 7.341], [8.557, 6.205, 12.131], [-0.092, 9.955, 16.981], [7.597, 3.036, 6.085], [9.241, 5.176, 5.846], [2.938, 10.25, 9.207], [0.514, 2.891, 11.39], [7.279, 6.596, 11.191], [9.753, 3.099, 7.557], [6.682, 8.045, 11.627], [5.626, 4.54, 5.326], [3.855, 8.33, 7.64], [4.02, 8.399, 6.01], [4.667, 7.1, 5.274], [5.421, 1.825, 5.586], [1.115, 1.322, 7.766], [5.286, 9.832, 10.241], [2.792, 3.655, 7.601], [5.012, 0.698, 7.936], [2.661, 8.774, 8.662], [3.067, 4.83, 5.206], [4.548, 3.398, 12.088], [8.626, 5.834, 8.902], [5.273, 5.55, 19.892], [1.963, 0.053, 19.697], [1.874, 1.952, 23.584], [3.766, 5.042, 17.666], [4.807, 6.763, 18.245], [0.014, 8.394, 14.319], [7.124, 8.35, 23.157], [1.872, 5.763, 22.062], [0.123, 8.351, 23.16], [0.124, 3.099, 23.159], [7.124, 6.876, 21.769], [5.498, 8.245, 19.545], [0.123, 9.601, 21.575], [8.399, 10.236, 13.831], [0.124, 1.628, 21.769], [5.375, 7.205, 23.583], [0.124, 4.351, 21.577], [6.997, 2.94, 15.92], [8.871, 9.644, 23.53], [6.042, 10.065, 15.273], [9.343, 6.884, 16.595], [8.361, 9.082, 18.629], [8.872, 1.952, 23.583], [8.456, 3.112, 19.564], [3.624, 8.349, 23.16], [7.122, 1.627, 21.769], [3.756, 3.903, 19.465], [5.373, 5.763, 22.061], [6.084, 4.871, 15.939], [6.865, 1.858, 14.278], [0.278, 8.075, 19.184], [0.192, 4.927, 18.322], [1.873, 7.203, 23.585], [8.549, 6.039, 19.996], [5.372, 0.514, 22.059], [8.873, 7.203, 23.585], [3.778, 2.222, 18.212], [2.203, 5.584, 19.955], [3.621, 4.349, 21.578], [10.168, 9.961, 18.966], [7.123, 9.6, 21.573], [10.266, 9.964, 13.278], [3.621, 9.599, 21.576], [5.405, 0.406, 19.947], [1.871, 9.644, 23.533], [1.873, 0.514, 22.06], [0.124, 6.878, 21.77], [8.873, 0.515, 22.058], [5.373, 1.954, 23.584], [5.373, 4.395, 23.535], [8.915, 2.0, 16.131], [1.601, 7.627, 16.644], [7.123, 3.099, 23.16], [3.624, 1.627, 21.77], [6.455, 1.635, 17.353], [3.623, 6.876, 21.773], [7.121, 4.35, 21.576], [1.87, 4.394, 23.536], [3.876, 9.529, 19.531], [8.874, 5.764, 22.06], [7.456, 7.831, 19.668], [5.796, 3.167, 19.538], [0.477, 0.936, 14.477], [-0.021, 3.492, 19.528], [4.066, 1.144, 16.401], [8.873, 4.393, 23.533], [1.94, 2.955, 19.83], [6.978, 1.519, 19.284], [5.374, 9.645, 23.532], [7.206, 4.679, 19.283], [1.289, 6.613, 18.501], [3.623, 3.099, 23.161], [0.188, 1.77, 16.072], [7.653, 0.139, 10.822], [8.772, 0.612, 19.974], [7.925, 5.87, 16.086], [4.598, 7.657, 16.424], [3.74, 0.93, 12.846], [3.305, 9.761, 13.336], [3.124, 7.779, 18.756], [2.066, 1.247, 16.68], [2.056, 1.548, 18.566], [4.276, 4.611, 15.849], [6.866, 6.594, 18.08], [0.153, 1.77, 18.284], [-0.067, 8.334, 16.097], [3.212, 10.003, 15.154], [7.914, 4.372, 17.379], [0.698, 3.34, 15.778], [3.049, 8.726, 16.489], [3.948, 9.995, 17.61], [5.645, 8.294, 15.042], [2.245, 6.808, 12.625], [4.652, 2.836, 15.579], [3.479, 5.654, 14.642]]}, "run_times": ["melt and quench of 2 cells with the learned potential PET-MAD, 64 runs (167 atoms): 2,276 to 6,122 s each on 4 vCPUs (AMD EPYC, Intel Xeon).", "r²SCAN relaxation, 128 runs (167 atoms): 87 to 890 s each on 16 vCPUs (AMD EPYC, Intel Xeon).", "HSE06 single point, 4 runs (167 atoms): 673 to 1,024 s each on 16 vCPUs (AMD EPYC, Intel Xeon)."]}